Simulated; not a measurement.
{"material": "amorphous Ge₂₇In₁₉Te₅₄", "family": "selector and phase-change alloys", "design": {"base": "Te", "second": "In", "second_percent": 19, "third": "Ge", "third_percent": 27, "fourth": null, "fourth_percent": 0}, "nominal_atomic_percent": {"Ge": 27.0, "In": 19.0, "Te": 54.0}, "method": "A learned potential (a NEP) cooled 6 melts of about 100 atoms (starting temperature 1200 K) at 0.7 to 6.3 K/ps, under 0.3 GPa, and another, PET-MAD, annealed them. r²SCAN+rVV10 then relaxed each glass's atoms and volume at 0 K. The melts were cooled under a load, which was chosen to bring six trial glasses near their measured densities. So fast a quench leaves more disorder than a real glass has, and the composition may really crystallise or unmix. The cells were relaxed in r²SCAN+rVV10 at one k-point, without spin, first by VASP and then more tightly by our DFT code, which moved a cell's atoms by up to 1.15 Å. The density, the neighbours, the spectrum and HSE06's levels are our DFT code's, of the cells as it left them. The moduli, the formation energy and any dielectric constant are VASP's, of the cells as VASP had left them. A cell counts as relaxed if no force is over 0.15 eV/Å. A learned potential proposes how the ions follow a strain or a field, and directions in which it slides are pinned. That can leave one cell's modulus a fifth too high. The moduli are Voigt's averages, an upper bound. Neighbours are counted within 0.4 Å of the sum of their covalent radii but not across four-membered rings, and their means are over the atoms. The mean bond length averages each kind of bond's median. The formation energy is from the elements' crystals and molecules, whose runs had their own cutoff and k-meshes, with no correction. The electrons' responses are plain r²SCAN's. The spectrum is our DFT code's, of independent electrons on a 2×2×2 mesh, with the empty bands raised by HSE06's shift. Tauc's line is fitted where α is 100,000 to 400,000 per cm. The index is at 1550 nm, from that spectrum alone. The index leaves out the defects' absorption, below the Tauc gap or under 0.25 eV in r²SCAN. A nearly gapless cell's index can be a fifth from the others'. In plain r²SCAN the mean gap of the cells is 0.55 eV at Γ, but 0.31 eV on the spectrum's mesh, so a gap at Γ can overstate a cell's band gap.", "check_against_measurements": {"summary": "Against measurements on chalcogenide films and glasses, this method's mean error, and its root-mean-square error in a change, were: density 3% low and 4% (32 cases, and 1 with no value); Young's modulus 14% low and 20% (32 cases); index 7% high and 11% (18 cases); dielectric constant κ 4% high and 24% (8 cases, and 2 with no value); Tauc gap 22% low and 29% (27 cases). Over amorphous materials of all sorts, they were 1% high and 2% for 50 bond lengths, and 1% high and 13% for 53 coordination numbers. Between like materials the Tauc gap did no better than predicting no change. There were too few cases to judge dielectric constant κ. No formation energy or thermal conductivity was compared. The check didn't have our DFT code's relaxation, spectra and levels, so the errors with those are untested.", "properties": {"density": {"bar": "met", "least_change_taken_as_resolved": "10%"}, "Young's modulus": {"bar": "missed, with an error in a change of 20%, against a bar of 13% and 44% for predicting no change", "least_change_taken_as_resolved": "22%"}, "refractive index": {"bar": "missed, with an error in a change of 11%, against a bar of 3.5% and 22% for predicting no change", "least_change_taken_as_resolved": "13%"}, "mean bond length": {"bar": "missed, with an error in a change of 2.7% among films, against a bar of 2% and 22% for predicting no change", "least_change_taken_as_resolved": "4%"}, "mean coordination number": {"bar": "missed, with an error in a change of 13% (15% among films), against a bar of 10% and 69% for predicting no change", "least_change_taken_as_resolved": "17%"}}, "failed": {"Tauc gap, between like materials": "an error in a change of 29%, against a bar of 9% and 24% for predicting no change"}}, "density_g_per_cm3": {"mean": 5.648, "standard_error": 0.041, "cells": 6}, "youngs_modulus_gpa": null, "refractive_index": {"mean": 4.248, "standard_error": 0.078, "cells": 6}, "static_dielectric_constant": {"mean": 25.295, "standard_error": 5.907, "cells": 2}, "tauc_gap_ev": {"mean": 0.569, "standard_error": 0.048, "cells": 6}, "mean_coordination": {"mean": 3.19, "standard_error": 0.033, "cells": 6}, "mean_bond_length_angstrom": {"mean": 2.777, "standard_error": 0.008, "cells": 6}, "formation_energy_ev_per_atom": {"mean": -0.109, "standard_error": 0.004, "cells": 6}, "reuss_lower_bound_on_youngs_modulus_gpa": null, "neighbours": {"Ge": {"Ge": {"number": 0.778, "median_distance_angstrom": 2.548}, "In": {"number": 0.13, "median_distance_angstrom": 2.731}, "Te": {"number": 2.605, "median_distance_angstrom": 2.715}}, "In": {"Ge": {"number": 0.184, "median_distance_angstrom": 2.731}, "In": {"number": 0.053, "median_distance_angstrom": 2.797}, "Te": {"number": 3.886, "median_distance_angstrom": 2.87}}, "Te": {"Ge": {"number": 1.302, "median_distance_angstrom": 2.715}, "In": {"number": 1.367, "median_distance_angstrom": 2.87}, "Te": {"number": 0.031, "median_distance_angstrom": 2.803}}}, "spectrum": {"note": "Near and below the gap it includes the defect states that so fast a quench leaves. There one cell's transition can dominate, and so coarse a mesh can exaggerate it. Points that those lowest transitions dominate are left out.", "photon_energy_ev": [0.1, 1.1, 1.6, 2.1, 2.6, 3.1, 3.6], "epsilon_2": [0.0, 6.272, 9.579, 12.07, 13.788, 14.969, 14.647]}, "each_cells_hse06_gap_between_levels_at_gamma_ev": [0.673, 0.85, 0.673, 0.572, 0.925, 0.883], "hse06_shift_of_the_spectrum_ev": 0.26, "each_cells_refractive_index": [4.482, 3.903, 4.351, 4.248, 4.267, 4.262], "notes_on_the_results": {"why_null": "Values of youngs_modulus_gpa and reuss_lower_bound_on_youngs_modulus_gpa that aren't known to be sound are left out.", "remarks": ["3 of the 6 melts showed Bragg peaks at first, and ended amorphous only when cooled again, faster.", "Cell 3 gave no response to a field. As VASP had left it, its gap in r²SCAN is under 0.25 eV, which is too narrow for a finite field.", "Cell 4 gave no response to a field. As VASP had left it, its ε∞ was very uneven or far too large, as a level in the gap can make it, and is left out.", "HSE06's highest filled and lowest empty levels at Γ may be a defect's.", "HSE06's shift is how much further apart it puts the six levels on each side of the gap, on average, than r²SCAN does.", "Tauc's line is fitted to the cells' mean r²SCAN spectrum of independent electrons, raised by HSE06's shift, where α is 100,000 to 400,000 cm⁻¹.", "The cells that have a spectrum have a mean density of 5.648 g/cm³.", "These cells' mean spectrum absorbs at the index's wavelength (α is about 40,000 cm⁻¹), so that figure is the real part."]}, "run_times": ["melt and quench on a learned NEP in LAMMPS, and an anneal on PET-MAD-S 1.6, 6 runs (96 to 104 atoms): 1,259 to 1,650 s each on 4 vCPUs (AMD EPYC).", "r²SCAN+rVV10 relaxation in our DFT code, 6 runs (96 to 104 atoms): 74 to 245 s each on 8 vCPUs (AMD EPYC, Intel Xeon).", "r²SCAN optical spectrum and HSE06 levels in our DFT code, 6 runs (96 to 104 atoms): 107 to 173 s each on 16 vCPUs (AMD EPYC)."]}